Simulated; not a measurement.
{"formula": "Sc2(CN2)3", "space_group": "R-3c", "property": "point defect", "of": {"defect": "Al on Sc's site"}, "method": {"name": "r²SCAN supercell at one k-point, searched from several starting structures in PBEsol, relaxed in VASP, given its energies by single points in our DFT code, corrected for its size, and set against HSE06's band edges", "program": "VASP 6.6.1 for the supercells' structures, with our DFT code for their energies, our DFT code for the band edges and the permittivity, and pydefect 0.10.1 for the correction", "known_error": "This sort of defect wasn't checked systematically, but donors' levels deeper than 0.1 eV were 0.4 eV from measured ones on average, and anion vacancies' 0.6 eV, and localised holes were up to 0.8 eV too deep; formation energies were 0.5 eV off for Schottky and Frenkel pairs, nearly all in halides, and a like calculation of neutral oxygen vacancies was 0.8 eV off. All those tests but the oxygen vacancies' had VASP's energies for the supercells, and not our DFT code's. The cells weren't relaxed again in our DFT code, which would usually change the energies only slightly. A capture's relaxation and emission peak are more sensitive to that."}, "notes": ["Charges from +2 to −2 were calculated, in a supercell of 66 atoms whose images lie 10.2 Å apart. There, at one mean-value k-point, away from Γ, VASP relaxed 15 defect structures with PBEsol, and then, with r²SCAN, the best at each charge that the defect held. A relaxation stops, often at its first step in the second functional, once it is predicted to gain under 4 meV more in the first or 8 meV in the second, and that gain is counted. One that runs out of steps may have up to 50 meV left. The size correction (after Kumagai and Oba) uses a static permittivity of 7.6 to 18.4 by axis.", "An electron that might trap itself beside it wasn't sought. Only the nearest neighbours are listed, so longer bonds may be left out. HSE06 often makes so wide a gap too narrow, by a few tenths of an eV or, in the widest, by over 2 eV, so levels may lie further from one edge or both than is given, and one just inside the true gap may be missed. The edges' error also passes into the formation energies of charged states, and of those with a shallow or localised carrier.", "The remaining notes are on the crystal's structure and ground state.", "The gap in r²SCAN is typically 20 to 30% too narrow, by our tests."], "caution": "Some of these results are doubtful; see the notes after them.", "structure": {"cell": {"a": 5.958, "c": 28.96}, "sites": [["Sc", "12c", 0, 0, 0.1649], ["C", "18e", 0.3026, 0, 0.25], ["N", "36f", 0.0011, 0.4021, 0.957]], "relaxed_in": "r²SCAN", "starting_structure": "a calculated one from the Materials Project"}, "values": {"host_band_gap_eV": 4.67, "stable_charges": [1, 0], "transition_levels": [{"charges": "+1/0", "above_valence_band_eV": 0.64, "below_conduction_band_eV": 4.03, "kind": "hole localised at the defect"}], "formation_energy_with_fermi_level_at_valence_band_top_eV": {"+1": 0.43, "0": 1.07}, "formation_energy_with_fermi_level_in_mid_gap_eV": 1.07, "growth_for_these_energies": {"chemical_potentials_from_elements_at_0_K_eV": {"Al": -3.06, "Sc": -4.16}, "in_equilibrium_with": ["elemental C", "solid ScN from the Materials Project", "solid AlN from the Materials Project"]}, "unpaired_electrons": {"+1": 1, "0": 0}, "capture_of_a_carrier": {"charge_before": 1, "captures": "electron", "zero_phonon_line_eV": 4.03, "relaxation_energy_eV": 0.76, "mean_phonon_energy_meV": 67, "huang_rhys_factor": 11.5, "classical_barrier_to_nonradiative_capture_eV": 3.5, "emission_peak_if_radiative_eV": 3.27, "emission_width_at_300_K_eV": 0.57}}, "ground_state": {"method": "r²SCAN", "program": "our DFT code", "energy_above_hull_meV_per_atom": 0, "magnetic_order": "none"}, "notes_on_the_results": {"notes": ["Aligned by the mean electrostatic potential, HSE06's valence-band top lies 0.46 eV below r²SCAN's, and its conduction-band bottom 0.50 eV above r²SCAN's, whose gap is 3.71 eV with the supercell's settings. Unless it is said below, a deep level stays put while those edges move, so its depth changes by that edge's shift.", "The formation energies and levels are from single points in our DFT code with r²SCAN, at the same k-point, on the structures that VASP relaxed: the perfect cell's and the defect's at a charge of 0, and also as the trapped hole distorts it. The elements' energies are our DFT code's too, as the chemical potentials are. The structures, the spins, the orbitals that decide which states count and the relaxation that follows a capture are VASP's. So are r²SCAN's own gap and band edges above, and the energy by which the perfect crystal traps a carrier, which therefore compares only roughly with the energies here.", "At the level (+1/0) the hole is localised on and around one N (one with 1 Al, 1 C and 1 Sc neighbours). Its energy is taken from the orbital that it empties, in the distorted cell with that orbital filled, since r²SCAN would spread it out, and moves with the valence-band top from r²SCAN to HSE06.", "At a charge of 0, it has 6 N at 2.00 to 2.07 Å, where Sc had 6 N at 2.18 to 2.23 Å. At a charge of +1 the defect has the localised hole. 41% of its orbital is on one N, with 37% on another N nearby. The first N's bond to C, of 1.23 Å, hardly changes, its bond to Al, of 2.02 Å, lengthens by 0.07 Å, and its bond to Sc, of 2.27 Å, lengthens by 0.15 Å.", "By these energies the crystal can't form from N₂ at 1000 K and 1 bar (−1.03 eV for N), so the growth that needs the least of that gas is taken, whether or not it is the best.", "At a charge of +1 the defect can capture an electron from the conduction-band bottom, which frees 4.03 eV. The atoms then move, by 1.9 amu^½ Å in mass-weighted distance, and give 0.76 eV to phonons, so the emission peaks at 3.27 eV. Of that relaxation, 0.28 eV is the correction for the cell's size, mostly for the ions' polarisation beyond it. The motion and its forces are only those within the cell. By the forces that set off that motion, the phonons' mean energy is 67 meV, and so the Huang–Rhys factor is 11. That makes the band 0.53 eV wide at half its height in the cold, and 0.57 eV at 300 K. The two states' parabolas cross 3.5 eV up, which is the classical barrier to capture without light. Any error in HSE06's gap passes into these energies. Stiff modes rule the phonons' mean energy, so the Huang–Rhys factor is a lower bound. The electron is taken from its band's edge, though by this method it first traps itself in this crystal, by 0.16 eV, which would lower the zero-phonon line by as much. In our tests in GaN, this method's emission peaks were 0.15 to 0.9 eV too low.", "By this method a hole also traps itself in the perfect crystal, by 0.42 eV, so no more than the rest of its depth binds it to the defect."]}, "run_times": {"this_property": ["Our DFT code, r²SCAN single point, 4 runs: from 6 s (22 atoms, 32 k-points) to 54 s (66 atoms, 1 k-point) on 4 vCPUs, summing to 2.1 min.", "Our DFT code, HSE06 single point with band energies (22 atoms, 25 k-points, bands at 6 k-points): 93 s on 16 vCPUs (AMD EPYC).", "Our DFT code, r²SCAN single point with band energies (22 atoms, 64 k-points, bands at 4 k-points): 9 s on 4 vCPUs (AMD EPYC).", "Our DFT code, r²SCAN DFPT Γ-point phonons, permittivity and Born charges with their ground state (22 atoms, 32 k-points, further k-points of its own for the field's response): 82 s on 4 vCPUs (Intel Xeon 6975P-C).", "pydefect, finite-size charge corrections, 17 runs: 2 to 6 s each on 4 vCPUs (AMD EPYC), summing to 55 s.", "Our DFT code, r²SCAN single point with band energies (22 atoms, 64 k-points, bands at 13 k-points): 12 s on 4 vCPUs (Intel Xeon).", "Its runs, timed or not, include those on the perfect crystal, and any on an element, but not those behind its hull of competing phases."]}}